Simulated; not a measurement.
{"formula": "CaMn6As4", "space_group": "P-6m2", "property": "relaxed structure and formation energy", "method": {"name": "r²SCAN", "program": "dft", "known_error": "On magnetic metals in our tests, it missed measured formation enthalpies by 0.08 eV per atom and volumes by 2% on average. Its competing phases and elements may have used any of our builds. Put on one zero, their energies agreed within 0.13 meV per atom in nine of ten, but about one magnetic run in fifty ended in another state."}, "notes": ["A learned potential took the relaxation's first steps, and DFT finished it. No distortion of lower symmetry was looked for, except any that an order of spins or orbitals brings, so the crystal may be unstable against one.", "The hull is built from a list of measured and predicted phases of these elements, in the same method. Most of those were relaxed by a learned potential and then loosely by DFT, which in a few left the potential's cell as it was.", "In our tests the cohesive energies of 22 transition metals missed by 0.4 eV per atom on average, and a compound carries its elements' errors in proportion.", "A label such as Mn1 counts that element's sites, in the structure's order.", "Our list of phases has no other structure of this formula, so none was compared.", "A non-collinear magnetic order, of which none was calculated, may be lower.", "r²SCAN can give a metal moments that are too large, or that the real one lacks, and can choose the wrong order.", "r²SCAN's large moments on Mn made several metals' volumes over 5% too large in our tests."], "caution": "Some of these results are doubtful; see the notes after them.", "values": {"formation_energy_eV_per_atom": -0.524, "energy_above_hull_meV_per_atom": 92, "cohesive_energy_eV_per_atom": 3.52, "band_gap_eV": 0.0, "states_at_fermi_level_per_eV_per_atom": 0.1, "unenhanced_sommerfeld_coefficient_mJ_per_K2_per_mol_of_atoms": 0.23, "density_g_per_cm3": 5.85, "volume_Å3_per_atom": 17.28, "magnetic_order": "ferrimagnetic", "kind_of_order_is_decided_in_this_method": false, "net_moment_μB_per_formula_unit": 0.0, "dimensions_of_bonding": 3, "is_polar": false, "nearest_neighbours_Å": {"Mn–As": 2.49, "Ca–As": 3.02}, "neighbours": {"Ca": "6 As at 3.02 Å [CaAs₆ trigonal prism]", "Mn1": "5 As (4 at 2.69 and 1 at 2.70 Å) and 6 Mn (2 at 2.83 and 4 at 3.06 Å)", "Mn2": "4 As (2 at 2.49 and 2 at 2.58 Å) and 6 Mn (2 at 2.92 and 4 at 3.06 Å) [MnAs₄ tetrahedron, angles 98 to 113°]", "As1": "9 Mn (6 at 2.58 and 3 at 2.70 Å)", "As2": "6 Mn (2 at 2.49 and 4 at 2.69 Å) and 2 Ca at 3.02 Å"}, "shortest_distances_of_other_pairs_Å": {"Ca–Mn": 3.29, "Ca–Ca": 3.9}, "lowest_mixture_of_other_formulas": [{"formula": "Mn2As", "space_group": "P4/nmm", "share_of_atoms": 0.545, "formation_energy_eV_per_atom": -0.364, "structure_is_from": "the Materials Project"}, {"formula": "CaMn2As2", "space_group": "P-3m1", "share_of_atoms": 0.455, "formation_energy_eV_per_atom": -0.918, "structure_is_from": "the Materials Project"}], "energy_above_that_mixture_meV_per_atom": 92}, "structure": {"cell": {"a": 7.5, "c": 3.903}, "sites": [["Ca", "1a", 0, 0, 0], ["Mn", "3j", 0.5409, 0.4591, 0], ["Mn", "3k", 0.2036, 0.7964, 0.5], ["As", "1c", "1/3", "2/3", 0], ["As", "3k", 0.8221, 0.1779, 0.5]], "relaxed_in": "r²SCAN", "before_relaxation": {"source": "a calculated one from the Alexandria database", "space_group": "P-6m2", "cell": {"a": 7.2, "c": 3.65}, "sites": [["Ca", "1a", 0, 0, 0], ["Mn", "3j", 0.5337, 0.4663, 0], ["Mn", "3k", 0.2064, 0.7936, 0.5], ["As", "1c", "1/3", "2/3", 0], ["As", "3k", 0.8162, 0.1838, 0.5]]}}, "notes_on_the_results": {"notes": ["The states at the Fermi level are averaged over about 0.1 eV. Its bands overlap so little that this average may be what gives it most of them, so they and the Sommerfeld coefficient are only rough.", "Through its 6 As, Ca shares faces with 2 Ca, edges with 12 Mn, and corners with 12 Mn. Through its 5 As, Mn1 shares edges with 2 Ca and 8 Mn, and corners with 4 Ca and 12 Mn (Mn–As–Mn 120 to 131°). Through its 4 As, Mn2 shares edges with 2 Ca and 6 Mn, and corners with 14 Mn (Mn–As–Mn 98 to 142°).", "The formation energy is relative to fcc Ca, antiferromagnetic δ-Mn (lower in r²SCAN than its usual form) and black As (not its usual form).", "The relaxed crystal is itself among the listed phases, one from Alexandria.", "The magnetic order is undecided, since the lowest states are too close to rank with confidence.", "It has no gap, as the valence and conduction bands overlap, by at least 0.17 eV.", "Its bands, in r²SCAN, touch or overlap only slightly, and that functional can close a real gap."]}, "run_times": {"relaxation_and_ground_state": ["The learned potential PET-OMat, first guess at the structure, which DFT may not use (11 atoms): 8 s on 4 vCPUs (AMD EPYC).", "r²SCAN single point, 4 runs (11 atoms, spin-polarised): from 22 s (112 k-points) to 30 s (360 k-points, light settings) on 4 vCPUs (AMD EPYC), summing to 1.7 min.", "r²SCAN single point, 17 runs (spin-polarised): from 12 s (22 atoms, 135 k-points, light settings) to 44 s (22 atoms, 312 k-points) on 16 vCPUs (AMD EPYC), summing to 5.5 min.", "r²SCAN relaxation, 5 runs (spin-polarised): from 21 s (11 atoms, 250 k-points, 6 steps) to 85 s (22 atoms, 112 k-points, 7 steps) on 16 vCPUs (AMD EPYC), summing to 3.5 min.", "r²SCAN single point with band energies, 6 runs (11 atoms, 624 k-points, spin-polarised): from 17 s (bands at 14 k-points) to 58 s (bands at 346 k-points) on 16 vCPUs (AMD EPYC), summing to 3.0 min.", "Together these used 3.3 vCPU-hours."]}}